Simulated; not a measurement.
{"formula": "C5H3CoN8NaO2", "space_group": "C2/c", "property": "relaxed structure and formation energy", "method": {"name": "r²SCAN+rVV10", "program": "dft", "known_error": "On molecular and organic crystals with hydrogen in our tests, none with a Hubbard U, it put 14 formation energies 0.1 eV per atom below their measured enthalpies, and made volumes 5% too small, on average. Its competing phases and elements may have used any of our builds. Put on one zero, their energies agreed within 0.13 meV per atom in nine of ten, but about one magnetic run in fifty ended in another state."}, "notes": ["The hull is built from a list of measured and predicted phases of these elements, in the same method. Most of those were relaxed by a learned potential and then loosely by DFT, which in a few left the potential's cell as it was.", "In our tests the cohesive energies of 22 transition metals missed by 0.4 eV per atom on average, and a compound carries its elements' errors in proportion.", "An organic compound can lie far above the hull and still keep, since its bonds change only over high barriers.", "The groups are judged by their atoms' distances, and leave out bonds to metals.", "A label such as C1 counts that element's sites, in the structure's order.", "Our list of phases has no other structure of this formula, so none was compared.", "r²SCAN makes azides too stable beside N₂. In our tests without dispersion, 11 metal azides all came out below their measured formation enthalpies (Gray and Waddington, 1956, Proc. R. Soc. Lond. A 235, 106), by 0.5 to 1.1 eV for each N₃ group. So an azide can seem stable though the real one would release energy by giving off N₂.", "Without a U, the gap in r²SCAN+rVV10 of a compound with moments on an open d shell can be several times too narrow.", "r²SCAN+rVV10 can choose the wrong magnetic order, or give one to a crystal that really has none."], "caution": "Some of these results are doubtful; see the notes after them.", "structure": {"cell": {"a": 29.027, "b": 10.595, "c": 6.039, "beta": 96.97}, "sites": [["Na", "8f", 0.2441, 0.0773, 0.1914], ["Co", "8f", 0.1468, 0.4295, 0.7539], ["C", "8f", 0.0412, 0.1425, 0.544], ["C", "8f", 0.0627, 0.2601, 0.576], ["C", "8f", 0.1091, 0.0448, 0.6661], ["C", "8f", 0.1308, 0.1608, 0.7011], ["C", "8f", 0.1806, 0.1762, 0.7944], ["O", "8f", 0.1936, 0.2902, 0.8274], ["O", "8f", 0.2054, 0.0818, 0.8371], ["N", "8f", 0.0396, 0.3568, 0.0655], ["N", "8f", 0.0642, 0.0349, 0.5888], ["N", "8f", 0.0743, 0.4047, 0.047], ["N", "8f", 0.1074, 0.269, 0.6554], ["N", "8f", 0.1112, 0.4534, 0.0261], ["N", "8f", 0.193, 0.4399, 0.4258], ["N", "8f", 0.1922, 0.2269, 0.3175], ["N", "8f", 0.1928, 0.3319, 0.3659], ["H", "8f", 0.0047, 0.1359, 0.4812], ["H", "8f", 0.0434, 0.3464, 0.5376], ["H", "8f", 0.1288, 0.0415, 0.203]], "relaxed_in": "r²SCAN+rVV10", "before_relaxation": {"source": "a measured one from the Crystallography Open Database", "space_group": "C2/c", "cell": {"a": 29.219, "b": 10.655, "c": 6.254, "beta": 96.92}, "sites": [["Na", "8f", 0.2432, 0.0769, 0.183], ["Co", "8f", 0.1453, 0.4314, 0.7581], ["C", "8f", 0.0419, 0.1372, 0.543], ["C", "8f", 0.062, 0.2546, 0.5763], ["C", "8f", 0.1094, 0.0437, 0.6659], ["C", "8f", 0.1304, 0.1601, 0.7011], ["C", "8f", 0.1806, 0.1791, 0.797], ["O", "8f", 0.1924, 0.2918, 0.8271], ["O", "8f", 0.2047, 0.0844, 0.8349], ["N", "8f", 0.0412, 0.3518, 0.0691], ["N", "8f", 0.065, 0.032, 0.5871], ["N", "8f", 0.0753, 0.4001, 0.0536], ["N", "8f", 0.1061, 0.2666, 0.6563], ["N", "8f", 0.1106, 0.4527, 0.0294], ["N", "8f", 0.1924, 0.4374, 0.4229], ["N", "8f", 0.1928, 0.2255, 0.3205], ["N", "8f", 0.1926, 0.33, 0.3642], ["H", "8f", 0.011, 0.1324, 0.4874], ["H", "8f", 0.0444, 0.3261, 0.5421], ["H", "8f", 0.1267, 0.0284, 0.1983]]}}, "values": {"formation_energy_eV_per_atom": -0.14, "energy_above_hull_meV_per_atom": 310, "cohesive_energy_eV_per_atom": 4.93, "band_gap_eV": 1.49, "gap_is_direct": true, "least_direct_gap_eV": 1.49, "density_g_per_cm3": 2.08, "volume_Å3_per_atom": 11.52, "magnetic_order": "antiferromagnetic", "kind_of_order_is_decided_in_this_method": false, "net_moment_μB_per_formula_unit": 0.0, "covalent_groups_of_non_metals_per_formula_unit": {"C5H3N2O2": 1, "N3": 2}, "dimensions_of_bonding": 2, "is_polar": false, "nearest_neighbours_Å": {"C–H": 1.08, "N–N": 1.15, "C–O": 1.24, "C–N": 1.33, "Co–O": 2.02, "Na–O": 2.26}, "neighbours": {"Na": "3 O (1 at 2.26, 1 at 2.29 and 1 at 2.30 Å) and 3 N (1 at 2.38, 1 at 2.50 and 1 at 2.77 Å) [NaO₃N₃ octahedron, uneven bonds, angles 69 to 104°; 2 more N at 3.20 to 3.22 Å]", "Co": "1 O at 2.02 Å and 5 N (4 at 2.04 to 2.11 and 1 at 2.53 Å) [CoON₅ octahedron, uneven bonds, angles 74 to 108°; 3 more N at 2.90 to 2.92 Å]", "C1, C2 and C3": "1 H at 1.08 to 1.09 Å, 1 N at 1.33 Å and 1 C at 1.39 to 1.40 Å (N–C–C 121 to 122°)", "C4": "1 N at 1.34 Å and 2 C at 1.39 and 1.49 Å", "C5": "2 O at 1.24 and 1.27 Å (125° apart) and 1 C at 1.49 Å", "O1": "1 C at 1.27 Å, 1 Co at 2.02 Å (C–O–Co 119°) and 1 Na at 2.30 Å", "O2": "1 C at 1.24 Å and 2 Na at 2.26 and 2.29 Å", "N1": "1 N at 1.15 Å", "N2": "2 C at 1.33 Å (117° apart)", "N3 and N8": "2 N at 1.15 to 1.21 Å (177 to 179° apart)", "N4": "2 C at 1.33 and 1.34 Å (117° apart) and 1 Co at 2.09 Å", "N5": "1 N at 1.21 Å and 2 Co at 2.04 and 2.06 Å", "N6": "1 N at 1.20 Å, 2 Co at 2.11 and 2.53 Å and 2 Na at 2.50 and 2.77 Å", "N7": "1 N at 1.15 Å and 1 Na at 2.38 Å", "H1, H2 and H3": "1 C at 1.08 to 1.09 Å"}, "shortest_distances_of_other_pairs_Å": {"Na–C": 3.03, "Na–Co": 3.15, "Co–Co": 3.37, "Na–Na": 3.43}, "lowest_mixture_of_other_formulas": [{"formula": "C3H6N6", "space_group": "P2_1/c", "share_of_atoms": 0.375, "formation_energy_eV_per_atom": -0.23}, {"formula": "N2", "space_group": "P4_2/mnm", "share_of_atoms": 0.2, "formation_energy_eV_per_atom": -0.047, "structure_is_from": "the Materials Project"}, {"formula": "NaCON", "space_group": "R-3c", "share_of_atoms": 0.2, "formation_energy_eV_per_atom": -1.156, "structure_is_from": "our own calculations"}, {"formula": "C", "share_of_atoms": 0.125}, {"formula": "Co3O4", "space_group": "Fd-3m", "share_of_atoms": 0.087, "formation_energy_eV_per_atom": -1.409, "structure_is_from": "the Materials Project"}, {"formula": "Co", "share_of_atoms": 0.013}], "energy_above_that_mixture_meV_per_atom": 310}, "measured": ["Measured at an unlisted temperature: a = 29.219 Å, b = 10.655 Å, c = 6.254 Å and β = 96.92° (Hu et al., Dalton transactions, 2010; COD 7026646). The relaxed volume is 4.6% smaller. In the measured cell, the relaxed fractional coordinates put every atom but H within 0.08 Å of its measured place, and every H within 0.22 Å. A measured place of H is often rough, above all where it was found with X-rays, which hardly see H and put it too near the atom that it is bonded to.", "Measured: volume 12.08 Å³/atom (293 K, diffraction)."], "notes_on_the_results": {"notes": ["DFT reaches this structure both by itself and after a learned potential has taken the relaxation's first steps. No distortion of lower symmetry was looked for, except any that an order of spins or orbitals brings, so the crystal may be unstable against one.", "Through its 3 O and 3 N, Na shares a face with 1 Co, edges with 2 Na, and corners with 2 Co. Through its 1 O and 5 N, Co shares a face with 1 Na, edges with 2 Co, and corners with 2 Na. That count leaves out C.", "The strongest bonds, judged by their lengths, form layers, and the shortest contact between those is N–H at 2.42 Å. Between atoms other than H it is C–N at 3.16 Å.", "The formation energy is relative to bcc Na, ferromagnetic fcc Co (lower in r²SCAN+rVV10 than its usual form), graphite, O₂ molecules, N₂ molecules and H₂ molecules.", "The magnetic order is undecided, since the lowest states are too close to rank with confidence.", "The band gap is direct, at Γ. The conduction bands are as low at the zone-boundary point k = (0.5, 0.5, 0), to within 0.01 eV. Here k is in the reciprocal axes of the conventional cell."]}, "run_times": {"relaxation_and_ground_state": ["The learned potential PET-OMat, first guess at the structure, which DFT may not use (80 atoms): 16 s on 4 vCPUs (Intel Xeon).", "r²SCAN+rVV10 single point, 19 runs: from 11 s (80 atoms, 12 k-points, light settings) to 47 s (160 atoms, 6 k-points, spin-polarised, light settings) on 16 vCPUs, summing to 9.4 min.", "r²SCAN+rVV10 relaxation, 5 runs (80 atoms, spin-polarised): from 25 s (12 k-points, 2 steps) to 99 s (12 k-points, 15 steps) on 16 vCPUs, summing to 5.0 min.", "r²SCAN+rVV10 single point with band energies, 2 runs (80 atoms, 40 k-points, spin-polarised): 70 s (bands at 35 k-points) and 1.8 min (bands at 22 k-points) on 16 vCPUs.", "Together these used 4.6 vCPU-hours."]}}